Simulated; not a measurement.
{"formula": "LaCuSnS3", "space_group": "P2_1/m", "property": "relaxed structure and formation energy", "method": {"name": "r²SCAN", "program": "dft", "known_error": "On compounds other than oxides and halides in our tests, it missed measured formation enthalpies by 0.06 eV per atom and volumes by 1.6% on average. Its competing phases and elements may have used any of our builds. Put on one zero, their energies agreed within 0.13 meV per atom in nine of ten, but about one magnetic run in fifty ended in another state."}, "notes": ["The values with spin–orbit coupling rest on a further run, with no atom moved. All the others leave it out.", "The hull is built from a list of measured and predicted phases of these elements, in the same method. Most of those were relaxed by a learned potential and then loosely by DFT, which in a few left the potential's cell as it was.", "In our tests the cohesive energies of 22 transition metals missed by 0.4 eV per atom on average, and a compound carries its elements' errors in proportion.", "A label such as S1 counts that element's sites, in the structure's order.", "Our list of phases has no other structure of this formula, so none was compared.", "r²SCAN puts Cu's and Ag's filled d levels too high, so such a compound's gap is typically 0.6 to 1.1 eV too narrow, and can close."], "caution": "Some of these results are doubtful; see the notes after them.", "structure": {"cell": {"a": 4.383, "b": 10.944, "c": 6.467, "beta": 106.59}, "sites": [["La", "2a", 0, 0, 0], ["Cu", "2e", 0.3463, 0.25, 0.9028], ["Sn", "2e", 0.5889, 0.25, 0.5073], ["S", "2e", 0.0921, 0.25, 0.1619], ["S", "4f", 0.3799, 0.0759, 0.723]], "relaxed_in": "r²SCAN", "before_relaxation": {"source": "a calculated one from the Alexandria database", "space_group": "P2_1/m", "cell": {"a": 4.174, "b": 10.947, "c": 6.714, "beta": 107.17}, "sites": [["La", "2a", 0, 0, 0], ["Cu", "2e", 0.4429, 0.25, 0.9447], ["Sn", "2e", 0.5998, 0.25, 0.5118], ["S", "2e", 0.0746, 0.25, 0.1531], ["S", "4f", 0.366, 0.0806, 0.7244]]}}, "values": {"formation_energy_eV_per_atom": -1.226, "energy_above_hull_meV_per_atom": 77, "cohesive_energy_eV_per_atom": 4.55, "band_gap_eV": 1.68, "gap_is_direct": false, "least_direct_gap_eV": 1.87, "density_g_per_cm3": 4.66, "volume_Å3_per_atom": 24.77, "magnetic_order": "none", "formation_energy_with_spin_orbit_eV_per_atom": -1.222, "band_gap_with_spin_orbit_eV": 1.67, "least_direct_gap_with_spin_orbit_eV": 1.85, "dimensions_of_bonding": 3, "is_polar": false, "nearest_neighbours_Å": {"Cu–S": 2.26, "Sn–S": 2.64, "La–S": 2.89}, "neighbours": {"La": "6 S (2 at 2.89 and 4 at 2.92 Å) and 2 Cu at 3.28 Å [LaS₆ octahedron, angles 82 to 98°]", "Cu": "4 S (3 at 2.26 and 1 at 3.22 Å), 1 Sn at 3.04 Å and 2 La at 3.28 Å [CuS₄, with angles of 94, 105, 115 and 120°]", "Sn": "3 S (1 at 2.64 and 2 at 2.67 Å) and 1 Cu at 3.04 Å [SnS₃, with angles of 91 and 97°]", "S1": "2 Cu at 2.26 and 3.22 Å, 1 Sn at 2.64 Å and 2 La at 2.92 Å", "S2": "1 Cu at 2.26 Å, 1 Sn at 2.67 Å and 2 La at 2.89 and 2.92 Å"}, "lowest_mixture_of_other_formulas": [{"formula": "La3CuSnS7", "space_group": "P6_3", "share_of_atoms": 0.667, "formation_energy_eV_per_atom": -1.792, "structure_is_from": "the Materials Project"}, {"formula": "SnS", "space_group": "Pnma", "share_of_atoms": 0.222, "formation_energy_eV_per_atom": -0.488, "structure_is_from": "the Materials Project"}, {"formula": "Cu", "share_of_atoms": 0.111}], "energy_above_that_mixture_meV_per_atom": 77}, "notes_on_the_results": {"notes": ["DFT reaches this structure both by itself and after a learned potential has taken the relaxation's first steps. No distortion of lower symmetry was looked for, except any that an order of spins or orbitals brings, so the crystal may be unstable against one.", "The crystal's relaxation moved far from the starting structure.", "Through its 6 S, La shares edges with 2 La and 4 Cu, and corners with 2 La (La–S–La 140°) and 6 Sn. Through its 4 S, Cu shares edges with 4 La and 1 Sn, and corners with 2 Cu (Cu–S–Cu 105°) and 2 Sn. Through its 3 S, Sn shares an edge with 1 Cu, and corners with 6 La and 2 Cu.", "The formation energy is relative to double hcp La, fcc Cu, grey Sn and orthorhombic S₈.", "No moments survive from a start with parallel spins.", "The band gap is indirect, from a point near k = (0.44, 0.02, 0.14) to the zone-boundary point k = (0, 0, 0.5). The least direct gap lies at a point near k = (0.43, 0.01, 0.11). Here k is in the reciprocal axes of the conventional cell."]}, "run_times": {"relaxation_and_ground_state": ["The learned potential PET-MAD, first guess at the structure, which DFT may not use (12 atoms): 16 s on 4 vCPUs (AMD EPYC).", "r²SCAN single point, 4 runs (12 atoms): from 10 s (20 k-points) to 29 s (144 k-points) on 4 vCPUs (Intel Xeon), summing to 77 s.", "r²SCAN relaxation (12 atoms, 40 k-points, 7 steps): 7 s on 16 vCPUs (AMD EPYC).", "r²SCAN relaxation (12 atoms, 24 k-points, 7 steps): 25 s on 4 vCPUs (Intel Xeon).", "r²SCAN single point with band energies, 3 runs (12 atoms, 40 k-points): from 9 s (bands at 61 k-points) to 15 s (bands at 90 k-points) on 16 vCPUs (Intel Xeon), summing to 37 s.", "r²SCAN+SOC single point with band energies (12 atoms, 20 k-points, bands at 15 k-points): 8 s on 16 vCPUs (AMD EPYC).", "Together these used 22 vCPU-minutes."]}}